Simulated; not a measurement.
{"material": "monolayer MoSi₂N₄ on Mo(110)", "family": "contacts to monolayer semiconductors", "design": {"channel": "MoSi2N4", "contact": "Mo", "face": null}, "system": "monolayer MoSi₂N₄ on Mo(110)", "channel": "MoSi₂N₄", "contact": "Mo", "contact_structure": "bcc", "contact_face": "(110)", "method": "One unstrained sheet on a slab of the contact, relaxed in r²SCAN+rVV10 by our DFT code, with 0.1 eV of Gaussian smearing, from a structure that the learned potential PET-MAD had chosen and relaxed. The free sheet's HSE06 band edges, with spin–orbit shifts from r²SCAN in VASP, are placed by the electrostatic potential at the sheet's innermost atoms. The values are the cells' weighted mean.", "check_against_measurements": {"summary": "Against published spectra of 18 monolayers on clean conductors (such as those of Bruix et al.), hole barriers were 0.20 eV off (root mean square, and 0.64 at worst), and the change from one channel to another 0.13 eV off, while three monolayer transistors' electron barriers (Xing et al. and Liu et al.) were 0.16 to 0.63 eV under the calculated ones. The change from one contact to another is much less sure: in those spectra it was 0.23 eV off, no better than predicting no change (0.20), and in devices, mostly of thicker flakes that were calculated as one sheet, it was 0.34 eV off against 0.42, a gain that rests on one laboratory's series, with only 5 of 14 large calculated changes measured at half their size or more. One more measured contact gave no result, as its relaxation didn't settle. A later comparison, with one spectrum each of MoSSe, WSSe, PtTe₂, phosphorene, arsenene and PbI₂ (such as that of Sakano et al.), was worse: their hole barriers were 0.38 eV off (0.73 for phosphorene), and a change of channel 0.41 eV, against 0.73 for predicting none. Beyond those, only the dichalcogenides of Mo and W, PtSe₂, InSe and GaSe were compared. The other properties, the metallic compounds and most of the other contacts weren't.", "properties": {"electron barrier": {"bar": "missed, with an error of 0.23 eV in a change of contact in spectra, against 0.20 for predicting no change, though it met the bar in devices and, over all the spectra, for a change of channel", "least_change_taken_as_resolved": "0.45 eV"}, "hole barrier": {"bar": "missed, with an error of 0.23 eV in a change of contact in spectra, against 0.20 for predicting no change, though it met the bar in devices and, over all the spectra, for a change of channel", "least_change_taken_as_resolved": "0.45 eV"}}, "failed": {"a barrier's change between two contacts, against spectra": "an error in a change of 0.23 eV, against a bar of 0.40 and 0.20 for predicting no change, though it beat that against devices"}}, "limits": "This is an ideal, clean and static contact to an undoped sheet, unlike a metal that is evaporated straight onto one. The free sheet's edges are moved rigidly, which leaves out the contact's screening of the gap and the mixing of their states. Barriers read from transistors can be far lower. Only pure Fe, Co and Ni have spin, and no charge density wave is looked for, though a contact's free top layer can relax into one. The sheet can shift one thin slab's work function by up to about 0.3 eV.", "caution": "Some of these results are doubtful; see the notes after them.", "definitions": "The electron barrier is the sheet's conduction edge less the Fermi level, and the hole barrier the Fermi level less its valence edge. The spacing is between the two facing planes of atoms. The work of separation parts the two without letting either relax.", "free_sheet": {"structure": "MoSi₂N₄ type (α₁)", "lattice_A": [2.889, 2.889], "ionisation_energy_eV": 5.873, "electron_affinity_eV": 3.496}, "values": {"electron_barrier_eV": -0.018, "hole_barrier_eV": 2.395, "work_function_of_slab_underside_eV": 4.861, "vacuum_level_change_on_adding_sheet_eV": -1.413, "rigid_work_of_separation_J_per_m2": 0.857, "spacing_between_outer_planes_A": 2.412}, "cells": [{"contact_thickness": "4 planes", "contact_strains": [-0.0203, -0.04], "area_A2": 72.3, "weight": 0.5, "values": {"electron_barrier_eV": -0.018, "hole_barrier_eV": 2.395, "work_function_of_slab_underside_eV": 4.886, "vacuum_level_change_on_adding_sheet_eV": -1.439, "rigid_work_of_separation_J_per_m2": 0.846, "spacing_between_outer_planes_A": 2.411}, "largest_force_eV_per_A": 0.021, "structure_from_learned_potential": {"cell_A": [[0.0, 5.004, 0.0], [-14.446, 0.0, 0.0], [0.0, 0.0, 30.132]], "symbols": ["Mo", "N", "Si", "N", "N", "Si", "N", "Mo", "N", "Si", "N", "N", "Si", "N", "Mo", "N", "Si", "N", "N", "Si", "N", "Mo", "N", "Si", "N", "N", "Si", "N", "Mo", "N", "Si", "N", "N", "Si", "N", "Mo", "N", "Si", "N", "N", "Si", "N", "Mo", "N", "Si", "N", "N", "Si", "N", "Mo", "N", "Si", "N", "N", "Si", "N", "Mo", "N", "Si", "N", "N", "Si", "N", "Mo", "N", "Si", "N", "N", "Si", "N", "Mo", "Mo", "Mo", "Mo", "Mo", "Mo", "Mo", "Mo", "Mo", "Mo", "Mo", "Mo", "Mo", "Mo", "Mo", "Mo", "Mo", "Mo", "Mo", "Mo", "Mo", "Mo", "Mo", "Mo", "Mo", "Mo", "Mo", "Mo", "Mo", "Mo", "Mo", "Mo", "Mo", "Mo", "Mo", "Mo", "Mo", "Mo", "Mo", "Mo", "Mo", "Mo", "Mo", "Mo"], "positions_A": [[-25.24, 5.257, 19.636], [-25.243, 6.929, 20.891], [-25.242, 6.934, 22.628], [-23.795, 6.105, 23.132], [-25.239, 6.918, 18.364], [-25.229, 6.892, 16.674], [-23.778, 6.074, 16.133], [-26.683, 7.755, 19.63], [-26.688, 9.428, 20.885], [-26.687, 9.435, 22.622], [-25.242, 8.604, 23.13], [-26.679, 9.414, 18.356], [-26.672, 9.385, 16.668], [-25.216, 8.552, 16.128], [-22.354, 5.275, 19.637], [-22.352, 6.944, 20.893], [-22.351, 6.941, 22.63], [-20.903, 6.11, 23.127], [-22.359, 6.946, 18.366], [-22.358, 6.946, 16.675], [-20.917, 6.137, 16.128], [-23.798, 7.767, 19.638], [-23.798, 9.438, 20.894], [-23.796, 9.44, 22.631], [-22.348, 8.61, 23.131], [-23.8, 9.433, 18.367], [-23.791, 9.418, 16.677], [-22.346, 8.609, 16.133], [-19.462, 5.286, 19.623], [-19.459, 6.952, 20.88], [-19.46, 6.943, 22.618], [-18.016, 6.107, 23.114], [-19.47, 6.965, 18.353], [-19.483, 6.987, 16.665], [-18.045, 6.16, 16.103], [-20.909, 7.785, 19.632], [-20.905, 9.452, 20.888], [-20.905, 9.446, 22.625], [-19.458, 8.612, 23.12], [-20.917, 9.461, 18.362], [-20.922, 9.474, 16.672], [-19.485, 8.66, 16.119], [-16.568, 5.276, 19.61], [-16.57, 6.942, 20.869], [-16.573, 6.938, 22.608], [-15.131, 6.1, 23.113], [-16.564, 6.951, 18.332], [-16.585, 6.958, 16.645], [-15.131, 6.098, 16.075], [-18.015, 7.786, 19.614], [-18.014, 9.452, 20.872], [-18.016, 9.444, 22.611], [-16.574, 8.606, 23.111], [-18.016, 9.464, 18.34], [-18.036, 9.484, 16.653], [-16.592, 8.639, 16.08], [-13.679, 5.256, 19.621], [-13.685, 6.928, 20.877], [-13.686, 6.933, 22.615], [-12.242, 6.1, 23.124], [-13.673, 6.918, 18.345], [-13.674, 6.897, 16.658], [-12.215, 6.041, 16.114], [-15.123, 7.768, 19.613], [-15.128, 9.436, 20.87], [-15.13, 9.437, 22.609], [-13.687, 8.601, 23.118], [-15.116, 9.437, 18.333], [-15.129, 9.428, 16.646], [-13.671, 8.561, 16.091], [-2.627, 4.41, 13.711], [-1.313, 2.236, 13.67], [0.01, 0.079, 13.677], [-5.232, 3.925, 13.791], [-3.929, 1.633, 13.759], [-7.884, 3.619, 13.81], [-6.553, 1.259, 13.806], [-10.531, 3.323, 13.793], [-9.214, 0.977, 13.806], [-13.13, 2.884, 13.719], [-11.833, 0.63, 13.765], [-1.97, 0.91, 11.525], [-0.657, 3.64, 11.525], [-13.79, 1.365, 11.525], [-4.597, 0.455, 11.525], [-3.283, 3.185, 11.525], [-7.223, 0.0, 11.525], [-5.91, 2.73, 11.525], [-9.85, 4.549, 11.525], [-8.536, 2.275, 11.525], [-12.476, 4.094, 11.525], [-11.163, 1.82, 11.525], [-1.313, 2.275, 9.215], [0.0, 0.0, 9.215], [-13.133, 2.73, 9.215], [-3.94, 1.82, 9.215], [-2.627, 4.549, 9.215], [-6.567, 1.365, 9.215], [-5.253, 4.094, 9.215], [-9.193, 0.91, 9.215], [-7.88, 3.64, 9.215], [-11.82, 0.455, 9.215], [-10.506, 3.185, 9.215], [-0.657, 3.64, 7.0], [-13.79, 1.365, 7.0], [-12.476, 4.094, 7.0], [-3.283, 3.185, 7.0], [-1.97, 0.91, 7.0], [-5.91, 2.73, 7.0], [-4.597, 0.455, 7.0], [-8.536, 2.275, 7.0], [-7.223, 0.0, 7.0], [-11.163, 1.82, 7.0], [-9.85, 4.549, 7.0]]}, "structure_after_dft": {"cell_A": [[0.0, 5.004, 0.0], [-14.446, 0.0, 0.0], [0.0, 0.0, 30.132]], "symbols": ["Mo", "N", "Si", "N", "N", "Si", "N", "Mo", "N", "Si", "N", "N", "Si", "N", "Mo", "N", "Si", "N", "N", "Si", "N", "Mo", "N", "Si", "N", "N", "Si", "N", "Mo", "N", "Si", "N", "N", "Si", "N", "Mo", "N", "Si", "N", "N", "Si", "N", "Mo", "N", "Si", "N", "N", "Si", "N", "Mo", "N", "Si", "N", "N", "Si", "N", "Mo", "N", "Si", "N", "N", "Si", "N", "Mo", "N", "Si", "N", "N", "Si", "N", "Mo", "Mo", "Mo", "Mo", "Mo", "Mo", "Mo", "Mo", "Mo", "Mo", "Mo", "Mo", "Mo", "Mo", "Mo", "Mo", "Mo", "Mo", "Mo", "Mo", "Mo", "Mo", "Mo", "Mo", "Mo", "Mo", "Mo", "Mo", "Mo", "Mo", "Mo", "Mo", "Mo", "Mo", "Mo", "Mo", "Mo", "Mo", "Mo", "Mo", "Mo", "Mo", "Mo", "Mo"], "positions_A": [[-25.258, 5.239, 19.654], [-25.257, 6.909, 20.895], [-25.258, 6.916, 22.629], [-23.811, 6.085, 23.123], [-25.258, 6.9, 18.405], [-25.248, 6.87, 16.682], [-23.8, 6.056, 16.183], [-26.699, 7.737, 19.655], [-26.701, 9.408, 20.895], [-26.703, 9.417, 22.629], [-25.257, 8.585, 23.125], [-26.696, 9.396, 18.407], [-26.689, 9.364, 16.688], [-25.239, 8.531, 16.181], [-22.375, 5.257, 19.648], [-22.369, 6.924, 20.888], [-22.368, 6.922, 22.623], [-20.922, 6.089, 23.114], [-22.379, 6.926, 18.4], [-22.378, 6.928, 16.674], [-20.936, 6.123, 16.184], [-23.817, 7.75, 19.652], [-23.813, 9.418, 20.893], [-23.812, 9.421, 22.627], [-22.366, 8.59, 23.119], [-23.819, 9.414, 18.402], [-23.812, 9.398, 16.676], [-22.366, 8.592, 16.183], [-19.484, 5.268, 19.633], [-19.48, 6.934, 20.876], [-19.48, 6.924, 22.611], [-18.037, 6.088, 23.107], [-19.49, 6.945, 18.388], [-19.502, 6.975, 16.661], [-18.055, 6.155, 16.174], [-20.93, 7.767, 19.641], [-20.924, 9.433, 20.882], [-20.924, 9.426, 22.617], [-19.479, 8.592, 23.109], [-20.937, 9.441, 18.397], [-20.944, 9.46, 16.672], [-19.504, 8.65, 16.183], [-16.589, 5.256, 19.635], [-16.594, 6.924, 20.877], [-16.593, 6.921, 22.612], [-15.151, 6.084, 23.114], [-16.582, 6.93, 18.388], [-16.597, 6.943, 16.67], [-15.143, 6.072, 16.166], [-18.037, 7.768, 19.63], [-18.037, 9.433, 20.873], [-18.037, 9.425, 22.609], [-16.595, 8.588, 23.109], [-18.036, 9.445, 18.38], [-18.051, 9.472, 16.65], [-16.598, 8.625, 16.166], [-13.695, 5.237, 19.652], [-13.701, 6.908, 20.891], [-13.703, 6.916, 22.626], [-12.258, 6.082, 23.124], [-13.69, 6.898, 18.406], [-13.689, 6.874, 16.691], [-12.238, 6.019, 16.177], [-15.141, 7.747, 19.645], [-15.148, 9.417, 20.884], [-15.148, 9.42, 22.619], [-13.705, 8.585, 23.12], [-15.133, 9.414, 18.401], [-15.141, 9.407, 16.689], [-13.689, 8.536, 16.172], [-2.635, 4.429, 13.722], [-1.329, 2.242, 13.672], [-0.019, 0.072, 13.682], [-5.233, 3.958, 13.815], [-3.926, 1.667, 13.775], [-7.898, 3.623, 13.827], [-6.565, 1.28, 13.827], [-10.535, 3.292, 13.795], [-9.22, 0.96, 13.817], [-13.158, 2.865, 13.726], [-11.847, 0.597, 13.763], [-1.97, 0.91, 11.542], [-0.657, 3.64, 11.542], [-13.79, 1.365, 11.542], [-4.597, 0.455, 11.542], [-3.283, 3.185, 11.542], [-7.223, 0.0, 11.542], [-5.91, 2.73, 11.542], [-9.85, 4.549, 11.542], [-8.536, 2.275, 11.542], [-12.476, 4.094, 11.542], [-11.163, 1.82, 11.542], [-1.313, 2.275, 9.257], [0.0, 0.0, 9.257], [-13.133, 2.73, 9.257], [-3.94, 1.82, 9.257], [-2.627, 4.549, 9.257], [-6.567, 1.365, 9.257], [-5.253, 4.094, 9.257], [-9.193, 0.91, 9.257], [-7.88, 3.64, 9.257], [-11.82, 0.455, 9.257], [-10.506, 3.185, 9.257], [-0.657, 3.64, 7.042], [-13.79, 1.365, 7.042], [-12.476, 4.094, 7.042], [-3.283, 3.185, 7.042], [-1.97, 0.91, 7.042], [-5.91, 2.73, 7.042], [-4.597, 0.455, 7.042], [-8.536, 2.275, 7.042], [-7.223, 0.0, 7.042], [-11.163, 1.82, 7.042], [-9.85, 4.549, 7.042]]}}, {"contact_thickness": "5 planes", "contact_strains": [-0.0203, -0.04], "area_A2": 72.3, "weight": 0.5, "values": {"electron_barrier_eV": -0.018, "hole_barrier_eV": 2.395, "work_function_of_slab_underside_eV": 4.836, "vacuum_level_change_on_adding_sheet_eV": -1.387, "rigid_work_of_separation_J_per_m2": 0.867, "spacing_between_outer_planes_A": 2.413}, "largest_force_eV_per_A": 0.029, "structure_from_learned_potential": {"cell_A": [[0.0, 5.004, 0.0], [-14.446, 0.0, 0.0], [0.0, 0.0, 32.421]], "symbols": ["Mo", "N", "Si", "N", "N", "Si", "N", "Mo", "N", "Si", "N", "N", "Si", "N", "Mo", "N", "Si", "N", "N", "Si", "N", "Mo", "N", "Si", "N", "N", "Si", "N", "Mo", "N", "Si", "N", "N", "Si", "N", "Mo", "N", "Si", "N", "N", "Si", "N", "Mo", "N", "Si", "N", "N", "Si", "N", "Mo", "N", "Si", "N", "N", "Si", "N", "Mo", "N", "Si", "N", "N", "Si", "N", "Mo", "N", "Si", "N", "N", "Si", "N", "Mo", "Mo", "Mo", "Mo", "Mo", "Mo", "Mo", "Mo", "Mo", "Mo", "Mo", "Mo", "Mo", "Mo", "Mo", "Mo", "Mo", "Mo", "Mo", "Mo", "Mo", "Mo", "Mo", "Mo", "Mo", "Mo", "Mo", "Mo", "Mo", "Mo", "Mo", "Mo", "Mo", "Mo", "Mo", "Mo", "Mo", "Mo", "Mo", "Mo", "Mo", "Mo", "Mo", "Mo", "Mo", "Mo", "Mo", "Mo", "Mo", "Mo", "Mo", "Mo", "Mo", "Mo", "Mo"], "positions_A": [[-21.2, 3.27, 21.927], [-21.201, 4.941, 23.182], [-21.198, 4.944, 24.919], [-19.75, 4.115, 25.42], [-21.201, 4.934, 20.656], [-21.192, 4.916, 18.965], [-19.746, 4.106, 18.423], [-22.643, 5.764, 21.924], [-22.646, 7.437, 23.179], [-22.644, 7.444, 24.915], [-21.196, 6.614, 25.42], [-22.64, 7.424, 20.651], [-22.631, 7.397, 18.962], [-21.179, 6.576, 18.421], [-18.312, 3.288, 21.922], [-18.308, 4.956, 23.178], [-18.307, 4.95, 24.915], [-16.86, 4.118, 25.41], [-18.319, 4.963, 20.652], [-18.324, 4.974, 18.962], [-16.885, 4.161, 18.412], [-19.757, 5.782, 21.926], [-19.755, 7.451, 23.182], [-19.752, 7.45, 24.918], [-18.304, 6.62, 25.416], [-19.762, 7.451, 20.656], [-19.758, 7.447, 18.965], [-18.316, 6.64, 18.42], [-15.418, 3.292, 21.905], [-15.416, 4.957, 23.163], [-15.418, 4.95, 24.901], [-13.974, 4.112, 25.401], [-15.422, 4.971, 20.632], [-15.44, 4.992, 18.944], [-13.998, 4.151, 18.375], [-16.866, 5.795, 21.914], [-16.862, 7.461, 23.171], [-16.862, 7.454, 24.908], [-15.416, 6.618, 25.404], [-16.874, 7.473, 20.645], [-16.886, 7.494, 18.956], [-15.448, 6.671, 18.397], [-12.525, 3.275, 21.9], [-12.53, 4.943, 23.159], [-12.53, 4.943, 24.898], [-11.088, 4.107, 25.405], [-12.519, 4.946, 20.62], [-12.535, 4.94, 18.933], [-11.077, 4.073, 18.376], [-13.971, 5.787, 21.899], [-13.972, 7.454, 23.158], [-13.974, 7.449, 24.897], [-12.532, 6.611, 25.401], [-13.967, 7.463, 20.621], [-13.99, 7.474, 18.934], [-12.537, 6.616, 18.362], [-9.639, 3.26, 21.917], [-9.644, 4.933, 23.172], [-9.642, 4.94, 24.909], [-8.197, 4.109, 25.417], [-9.634, 4.919, 20.643], [-9.629, 4.891, 18.956], [-8.172, 4.052, 18.415], [-11.082, 5.767, 21.908], [-11.087, 7.438, 23.164], [-11.086, 7.443, 24.902], [-9.643, 6.609, 25.412], [-11.075, 7.43, 20.631], [-11.079, 7.412, 18.944], [-9.619, 6.551, 18.399], [-2.606, 4.392, 16.086], [-1.299, 2.088, 16.059], [0.001, -0.156, 16.011], [-5.261, 4.095, 16.101], [-3.929, 1.733, 16.099], [-7.902, 3.79, 16.079], [-6.589, 1.451, 16.095], [-10.498, 3.327, 15.996], [-9.201, 1.086, 16.045], [-13.135, 2.664, 15.963], [-11.811, 0.509, 15.96], [-1.97, 0.91, 13.811], [-0.657, 3.64, 13.811], [-13.79, 1.365, 13.811], [-4.597, 0.455, 13.811], [-3.283, 3.185, 13.811], [-7.223, 0.0, 13.811], [-5.91, 2.73, 13.811], [-9.85, 4.549, 13.811], [-8.536, 2.275, 13.811], [-12.476, 4.094, 13.811], [-11.163, 1.82, 13.811], [-1.313, 2.275, 11.505], [0.0, 0.0, 11.505], [-13.133, 2.73, 11.505], [-3.94, 1.82, 11.505], [-2.627, 4.549, 11.505], [-6.567, 1.365, 11.505], [-5.253, 4.094, 11.505], [-9.193, 0.91, 11.505], [-7.88, 3.64, 11.505], [-11.82, 0.455, 11.505], [-10.506, 3.185, 11.505], [-0.657, 3.64, 9.218], [-13.79, 1.365, 9.218], [-12.476, 4.094, 9.218], [-3.283, 3.185, 9.218], [-1.97, 0.91, 9.218], [-5.91, 2.73, 9.218], [-4.597, 0.455, 9.218], [-8.536, 2.275, 9.218], [-7.223, 0.0, 9.218], [-11.163, 1.82, 9.218], [-9.85, 4.549, 9.218], [0.0, 0.0, 7.0], [-13.133, 2.73, 7.0], [-11.82, 0.455, 7.0], [-2.627, 4.549, 7.0], [-1.313, 2.275, 7.0], [-5.253, 4.094, 7.0], [-3.94, 1.82, 7.0], [-7.88, 3.64, 7.0], [-6.567, 1.365, 7.0], [-10.506, 3.185, 7.0], [-9.193, 0.91, 7.0]]}, "structure_after_dft": {"cell_A": [[0.0, 5.004, 0.0], [-14.446, 0.0, 0.0], [0.0, 0.0, 32.421]], "symbols": ["Mo", "N", "Si", "N", "N", "Si", "N", "Mo", "N", "Si", "N", "N", "Si", "N", "Mo", "N", "Si", "N", "N", "Si", "N", "Mo", "N", "Si", "N", "N", "Si", "N", "Mo", "N", "Si", "N", "N", "Si", "N", "Mo", "N", "Si", "N", "N", "Si", "N", "Mo", "N", "Si", "N", "N", "Si", "N", "Mo", "N", "Si", "N", "N", "Si", "N", "Mo", "N", "Si", "N", "N", "Si", "N", "Mo", "N", "Si", "N", "N", "Si", "N", "Mo", "Mo", "Mo", "Mo", "Mo", "Mo", "Mo", "Mo", "Mo", "Mo", "Mo", "Mo", "Mo", "Mo", "Mo", "Mo", "Mo", "Mo", "Mo", "Mo", "Mo", "Mo", "Mo", "Mo", "Mo", "Mo", "Mo", "Mo", "Mo", "Mo", "Mo", "Mo", "Mo", "Mo", "Mo", "Mo", "Mo", "Mo", "Mo", "Mo", "Mo", "Mo", "Mo", "Mo", "Mo", "Mo", "Mo", "Mo", "Mo", "Mo", "Mo", "Mo", "Mo", "Mo", "Mo"], "positions_A": [[-21.218, 3.253, 21.941], [-21.215, 4.922, 23.182], [-21.214, 4.926, 24.916], [-19.767, 4.094, 25.409], [-21.218, 4.916, 20.692], [-21.21, 4.897, 18.968], [-19.766, 4.088, 18.469], [-22.658, 5.748, 21.943], [-22.658, 7.418, 23.184], [-22.66, 7.426, 24.918], [-21.213, 6.594, 25.413], [-22.657, 7.407, 20.693], [-22.647, 7.377, 18.971], [-21.198, 6.558, 18.469], [-18.332, 3.27, 21.931], [-18.326, 4.937, 23.172], [-18.325, 4.931, 24.907], [-16.88, 4.097, 25.398], [-18.339, 4.943, 20.684], [-18.342, 4.958, 18.958], [-16.902, 4.149, 18.468], [-19.776, 5.764, 21.937], [-19.771, 7.432, 23.178], [-19.77, 7.431, 24.913], [-18.323, 6.598, 25.403], [-19.78, 7.432, 20.689], [-19.777, 7.43, 18.964], [-18.335, 6.625, 18.469], [-15.439, 3.274, 21.918], [-15.438, 4.939, 23.162], [-15.438, 4.931, 24.897], [-13.996, 4.094, 25.396], [-15.442, 4.951, 20.671], [-15.455, 4.979, 18.945], [-14.004, 4.142, 18.454], [-16.886, 5.777, 21.924], [-16.882, 7.442, 23.166], [-16.882, 7.434, 24.901], [-15.438, 6.598, 25.395], [-16.893, 7.453, 20.678], [-16.903, 7.48, 18.952], [-15.46, 6.661, 18.462], [-12.544, 3.255, 21.929], [-12.55, 4.924, 23.17], [-12.55, 4.926, 24.905], [-11.107, 4.09, 25.406], [-12.536, 4.923, 20.684], [-12.545, 4.923, 18.97], [-11.091, 4.048, 18.458], [-13.992, 5.769, 21.921], [-13.995, 7.435, 23.163], [-13.994, 7.431, 24.899], [-12.553, 6.594, 25.4], [-13.987, 7.443, 20.672], [-14.001, 7.461, 18.948], [-12.546, 6.595, 18.455], [-9.654, 3.243, 21.942], [-9.657, 4.914, 23.182], [-9.659, 4.923, 24.916], [-8.213, 4.09, 25.414], [-9.65, 4.902, 20.694], [-9.644, 4.871, 18.976], [-8.192, 4.034, 18.468], [-11.097, 5.748, 21.938], [-11.104, 7.419, 23.177], [-11.105, 7.426, 24.912], [-9.66, 6.592, 25.411], [-11.091, 7.41, 20.693], [-11.092, 7.39, 18.979], [-9.639, 6.532, 18.463], [-2.607, 4.423, 16.102], [-1.291, 2.122, 16.072], [0.004, -0.133, 16.022], [-5.272, 4.095, 16.108], [-3.941, 1.751, 16.11], [-7.915, 3.759, 16.075], [-6.597, 1.431, 16.097], [-10.531, 3.304, 16.003], [-9.226, 1.052, 16.044], [-13.144, 2.668, 15.969], [-11.834, 0.497, 15.958], [-1.97, 0.91, 13.826], [-0.657, 3.64, 13.826], [-13.79, 1.365, 13.826], [-4.597, 0.455, 13.826], [-3.283, 3.185, 13.826], [-7.223, 0.0, 13.826], [-5.91, 2.73, 13.826], [-9.85, 4.549, 13.826], [-8.536, 2.275, 13.826], [-12.476, 4.094, 13.826], [-11.163, 1.82, 13.826], [-1.313, 2.275, 11.542], [0.0, 0.0, 11.542], [-13.133, 2.73, 11.542], [-3.94, 1.82, 11.542], [-2.627, 4.549, 11.542], [-6.567, 1.365, 11.542], [-5.253, 4.094, 11.542], [-9.193, 0.91, 11.542], [-7.88, 3.64, 11.542], [-11.82, 0.455, 11.542], [-10.506, 3.185, 11.542], [-0.657, 3.64, 9.255], [-13.79, 1.365, 9.255], [-12.476, 4.094, 9.255], [-3.283, 3.185, 9.255], [-1.97, 0.91, 9.255], [-5.91, 2.73, 9.255], [-4.597, 0.455, 9.255], [-8.536, 2.275, 9.255], [-7.223, 0.0, 9.255], [-11.163, 1.82, 9.255], [-9.85, 4.549, 9.255], [0.0, 0.0, 7.049], [-13.133, 2.73, 7.049], [-11.82, 0.455, 7.049], [-2.627, 4.549, 7.049], [-1.313, 2.275, 7.049], [-5.253, 4.094, 7.049], [-3.94, 1.82, 7.049], [-7.88, 3.64, 7.049], [-6.567, 1.365, 7.049], [-10.506, 3.185, 7.049], [-9.193, 0.91, 7.049]]}}], "notes_on_the_results": {"notes": ["in the slab's own method the sheet's conduction edge lies at −0.09 eV from the Fermi level, so with 0.1 eV of smearing electrons enter that band and hold the Fermi level there; the electron barrier uses HSE06's edge with its spin–orbit shift, which lies at +0.07 eV from that one", "some of the sheet's atoms lie about a bond's length from the contact's, so mixed states may lie in its gap"]}, "run_times": ["starting structure from the learned potential PET-MAD, 2 runs (114 to 125 atoms): 85 to 144 s each on 16 vCPUs (AMD EPYC).", "r²SCAN+rVV10 relaxation in our DFT code, 2 runs (114 to 125 atoms): 380 to 887 s each on 60 vCPUs (AMD EPYC).", "r²SCAN+rVV10 single point in our DFT code, 2 runs (114 to 125 atoms): 134 to 357 s each on 60 vCPUs (AMD EPYC).", "r²SCAN+rVV10 single points on the whole and its two parts in our DFT code, 2 runs (114 to 125 atoms): 135 to 159 s each on 60 vCPUs (AMD EPYC)."]}